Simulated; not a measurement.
{"formula": "LaPO4", "space_group": "P2_1/c", "property": "infrared spectrum", "method": {"name": "r²SCAN, from the harmonic vibrations at Γ and the Born charges", "program": "dft", "known_error": "In our tests of r²SCAN on 200 measured infrared and Raman lines of 41 crystals, half of the frequencies were within 1.6% and nine in ten within 7%, soft ones worst, but no intensity was compared with a measurement."}, "notes": ["By symmetry, the optical modes are 18Ag + 18Bg, seen in Raman spectra alone; and 17Au + 16Bu, seen in infrared spectra alone.", "The lines are at their harmonic, transverse frequencies. Stability away from Γ wasn't calculated. Intensities are areas, averaged over directions and for a mole of the formula as it's written. A relative one has the largest as 100, and is null where symmetry forbids the line. Brackets give the direction of the field that is absorbed. Only the main shares of the kinetic energy are given. A line with no motion named may still stretch bonds.", "The remaining notes are on the crystal's structure and ground state.", "The gap in r²SCAN is typically 20 to 30% too narrow, by our tests."], "caution": "Some of these results are doubtful; see the notes after them.", "values": {"infrared_active_lines": 33, "strongest_line_cm-1": 1018, "its_intensity_km_per_mol": 898, "total_intensity_km_per_mol": 4770, "highest_polar_longitudinal_frequency_cm-1": 1162, "lines": [{"frequency_cm-1": 87, "symmetry": "Ag", "relative_intensity": null, "raman_active": true, "kinetic_energy": "La 80%"}, {"frequency_cm-1": 87, "symmetry": "Bg", "relative_intensity": null, "raman_active": true, "kinetic_energy": "La 72%, O 23%"}, {"frequency_cm-1": 90, "symmetry": "Au (∥ b)", "relative_intensity": 0, "raman_active": false, "kinetic_energy": "La 81%"}, {"frequency_cm-1": 98, "symmetry": "Ag", "relative_intensity": null, "raman_active": true, "kinetic_energy": "La 72%, O 18%"}, {"frequency_cm-1": 116, "symmetry": "Ag", "relative_intensity": null, "raman_active": true, "kinetic_energy": "La 91%"}, {"frequency_cm-1": 121, "symmetry": "Bu (⊥ b)", "relative_intensity": 4, "raman_active": false, "kinetic_energy": "La 77%, O 18%"}, {"frequency_cm-1": 125, "symmetry": "Au (∥ b)", "relative_intensity": 1, "raman_active": false, "kinetic_energy": "La 87%"}, {"frequency_cm-1": 127, "symmetry": "Bg", "relative_intensity": null, "raman_active": true, "kinetic_energy": "O 56%, La 38%"}, {"frequency_cm-1": 139, "symmetry": "Bg", "relative_intensity": null, "raman_active": true, "kinetic_energy": "La 84%"}, {"frequency_cm-1": 146, "symmetry": "Bg", "relative_intensity": null, "raman_active": true, "kinetic_energy": "La 54%, O 39%"}, {"frequency_cm-1": 148, "symmetry": "Bu (⊥ b)", "relative_intensity": 13, "raman_active": false, "kinetic_energy": "O 73%, La 17%"}, {"frequency_cm-1": 149, "symmetry": "Ag", "relative_intensity": null, "raman_active": true, "kinetic_energy": "O 82%", "motion": "turns PO₄ groups"}, {"frequency_cm-1": 156, "symmetry": "Au (∥ b)", "relative_intensity": 4, "raman_active": false, "kinetic_energy": "O 66%, La 22%"}, {"frequency_cm-1": 165, "symmetry": "Ag", "relative_intensity": null, "raman_active": true, "kinetic_energy": "O 59%, La 21%, P 20%", "motion": "shifts PO₄ groups"}, {"frequency_cm-1": 172, "symmetry": "Bu (⊥ b)", "relative_intensity": 17, "raman_active": false, "kinetic_energy": "O 72%, La 19%"}, {"frequency_cm-1": 178, "symmetry": "Bg", "relative_intensity": null, "raman_active": true, "kinetic_energy": "O 78%, La 19%", "motion": "turns PO₄ groups"}, {"frequency_cm-1": 183, "symmetry": "Ag", "relative_intensity": null, "raman_active": true, "kinetic_energy": "O 65%, P 23%", "motion": "shifts PO₄ groups"}, {"frequency_cm-1": 188, "symmetry": "Au (∥ b)", "relative_intensity": 20, "raman_active": false, "kinetic_energy": "O 60%, La 24%, P 16%", "motion": "shifts PO₄ groups"}, {"frequency_cm-1": 196, "symmetry": "Au (∥ b)", "relative_intensity": 8, "raman_active": false, "kinetic_energy": "O 74%, P 17%", "motion": "shifts PO₄ groups"}, {"frequency_cm-1": 198, "symmetry": "Bu (⊥ b)", "relative_intensity": 38, "raman_active": false, "kinetic_energy": "O 47%, La 45%", "motion": "stretches La–O"}, {"frequency_cm-1": 204, "symmetry": "Bu (⊥ b)", "relative_intensity": 3, "raman_active": false, "kinetic_energy": "O 63%, P 26%", "motion": "shifts PO₄ groups"}, {"frequency_cm-1": 210, "symmetry": "Ag", "relative_intensity": null, "raman_active": true, "kinetic_energy": "O 82%", "motion": "stretches La–O"}, {"frequency_cm-1": 211, "symmetry": "Bg", "relative_intensity": null, "raman_active": true, "kinetic_energy": "O 65%, P 25%", "motion": "shifts PO₄ groups"}, {"frequency_cm-1": 218, "symmetry": "Bg", "relative_intensity": null, "raman_active": true, "kinetic_energy": "O 70%, P 21%", "motion": "shifts PO₄ groups"}, {"frequency_cm-1": 223, "symmetry": "Au (∥ b)", "relative_intensity": 1, "raman_active": false, "kinetic_energy": "O 87%", "motion": "turns PO₄ groups"}, {"frequency_cm-1": 234, "symmetry": "Bu (⊥ b)", "relative_intensity": 10, "raman_active": false, "kinetic_energy": "O 87%", "motion": "turns PO₄ groups"}, {"frequency_cm-1": 240, "symmetry": "Au (∥ b)", "relative_intensity": 3, "raman_active": false, "kinetic_energy": "O 88%", "motion": "turns PO₄ groups"}, {"frequency_cm-1": 242, "symmetry": "Bg", "relative_intensity": null, "raman_active": true, "kinetic_energy": "O 77%, P 18%", "motion": "shifts PO₄ groups"}, {"frequency_cm-1": 247, "symmetry": "Ag", "relative_intensity": null, "raman_active": true, "kinetic_energy": "O 82%", "motion": "turns PO₄ groups"}, {"frequency_cm-1": 264, "symmetry": "Bg", "relative_intensity": null, "raman_active": true, "kinetic_energy": "O 77%, P 17%", "motion": "stretches La–O"}, {"frequency_cm-1": 267, "symmetry": "Ag", "relative_intensity": null, "raman_active": true, "kinetic_energy": "O 96%", "motion": "turns PO₄ groups"}, {"frequency_cm-1": 270, "symmetry": "Au (∥ b)", "relative_intensity": 0, "raman_active": false, "kinetic_energy": "O 84%", "motion": "turns PO₄ groups"}, {"frequency_cm-1": 277, "symmetry": "Bu (⊥ b)", "relative_intensity": 6, "raman_active": false, "kinetic_energy": "O 94%", "motion": "turns PO₄ groups"}, {"frequency_cm-1": 384, "symmetry": "Bu (⊥ b)", "relative_intensity": 0, "raman_active": false, "kinetic_energy": "O 99%", "motion": "bends PO₄ groups"}, {"frequency_cm-1": 386, "symmetry": "Bg", "relative_intensity": null, "raman_active": true, "kinetic_energy": "O 99%", "motion": "bends PO₄ groups"}, {"frequency_cm-1": 394, "symmetry": "Au (∥ b)", "relative_intensity": 0, "raman_active": false, "kinetic_energy": "O 96%", "motion": "bends PO₄ groups"}, {"frequency_cm-1": 404, "symmetry": "Ag", "relative_intensity": null, "raman_active": true, "kinetic_energy": "O 99%", "motion": "bends PO₄ groups"}, {"frequency_cm-1": 455, "symmetry": "Ag", "relative_intensity": null, "raman_active": true, "kinetic_energy": "O 99%", "motion": "bends PO₄ groups"}, {"frequency_cm-1": 481, "symmetry": "Au (∥ b)", "relative_intensity": 0, "raman_active": false, "kinetic_energy": "O 95%", "motion": "bends PO₄ groups"}, {"frequency_cm-1": 486, "symmetry": "Bu (⊥ b)", "relative_intensity": 0, "raman_active": false, "kinetic_energy": "O 98%", "motion": "bends PO₄ groups"}, {"frequency_cm-1": 503, "symmetry": "Bg", "relative_intensity": null, "raman_active": true, "kinetic_energy": "O 98%", "motion": "bends PO₄ groups"}, {"frequency_cm-1": 521, "symmetry": "Au (∥ b)", "relative_intensity": 15, "raman_active": false, "kinetic_energy": "O 78%, P 22%", "motion": "bends PO₄ groups"}, {"frequency_cm-1": 528, "symmetry": "Ag", "relative_intensity": null, "raman_active": true, "kinetic_energy": "O 74%, P 26%", "motion": "bends PO₄ groups"}, {"frequency_cm-1": 546, "symmetry": "Bu (⊥ b)", "relative_intensity": 18, "raman_active": false, "kinetic_energy": "O 73%, P 27%", "motion": "bends PO₄ groups"}, {"frequency_cm-1": 550, "symmetry": "Bg", "relative_intensity": null, "raman_active": true, "kinetic_energy": "O 80%, P 19%", "motion": "bends PO₄ groups"}, {"frequency_cm-1": 556, "symmetry": "Au (∥ b)", "relative_intensity": 0, "raman_active": false, "kinetic_energy": "O 79%, P 21%", "motion": "bends PO₄ groups"}, {"frequency_cm-1": 561, "symmetry": "Ag", "relative_intensity": null, "raman_active": true, "kinetic_energy": "O 74%, P 26%", "motion": "bends PO₄ groups"}, {"frequency_cm-1": 562, "symmetry": "Bu (⊥ b)", "relative_intensity": 3, "raman_active": false, "kinetic_energy": "O 79%, P 20%", "motion": "bends PO₄ groups"}, {"frequency_cm-1": 579, "symmetry": "Bg", "relative_intensity": null, "raman_active": true, "kinetic_energy": "O 78%, P 21%", "motion": "bends PO₄ groups"}, {"frequency_cm-1": 601, "symmetry": "Bu (⊥ b)", "relative_intensity": 30, "raman_active": false, "kinetic_energy": "O 69%, P 30%", "motion": "bends PO₄ groups"}, {"frequency_cm-1": 609, "symmetry": "Ag", "relative_intensity": null, "raman_active": true, "kinetic_energy": "O 72%, P 27%", "motion": "bends PO₄ groups"}, {"frequency_cm-1": 610, "symmetry": "Bg", "relative_intensity": null, "raman_active": true, "kinetic_energy": "O 75%, P 25%", "motion": "bends PO₄ groups"}, {"frequency_cm-1": 618, "symmetry": "Au (∥ b)", "relative_intensity": 0, "raman_active": false, "kinetic_energy": "O 73%, P 27%", "motion": "bends PO₄ groups"}, {"frequency_cm-1": 946, "symmetry": "Au (∥ b)", "relative_intensity": 23, "raman_active": false, "kinetic_energy": "O 87%", "motion": "stretches P–O"}, {"frequency_cm-1": 948, "symmetry": "Bu (⊥ b)", "relative_intensity": 7, "raman_active": false, "kinetic_energy": "O 90%", "motion": "stretches P–O"}, {"frequency_cm-1": 955, "symmetry": "Bg", "relative_intensity": null, "raman_active": true, "kinetic_energy": "O 98%", "motion": "stretches P–O symmetrically"}, {"frequency_cm-1": 962, "symmetry": "Ag", "relative_intensity": null, "raman_active": true, "kinetic_energy": "O 95%", "motion": "stretches P–O"}, {"frequency_cm-1": 982, "symmetry": "Au (∥ b)", "relative_intensity": 86, "raman_active": false, "kinetic_energy": "O 69%, P 31%", "motion": "stretches P–O antisymmetrically"}, {"frequency_cm-1": 986, "symmetry": "Ag", "relative_intensity": null, "raman_active": true, "kinetic_energy": "O 63%, P 37%", "motion": "stretches P–O antisymmetrically"}, {"frequency_cm-1": 987, "symmetry": "Bu (⊥ b)", "relative_intensity": 19, "raman_active": false, "kinetic_energy": "O 66%, P 34%", "motion": "stretches P–O antisymmetrically"}, {"frequency_cm-1": 1014, "symmetry": "Ag", "relative_intensity": null, "raman_active": true, "kinetic_energy": "O 61%, P 39%", "motion": "stretches P–O antisymmetrically"}, {"frequency_cm-1": 1018, "symmetry": "Bu (⊥ b)", "relative_intensity": 100, "raman_active": false, "kinetic_energy": "O 60%, P 40%", "motion": "stretches P–O antisymmetrically"}, {"frequency_cm-1": 1018, "symmetry": "Bg", "relative_intensity": null, "raman_active": true, "kinetic_energy": "O 58%, P 42%", "motion": "stretches P–O antisymmetrically"}, {"frequency_cm-1": 1027, "symmetry": "Au (∥ b)", "relative_intensity": 0, "raman_active": false, "kinetic_energy": "O 57%, P 42%", "motion": "stretches P–O antisymmetrically"}, {"frequency_cm-1": 1049, "symmetry": "Ag", "relative_intensity": null, "raman_active": true, "kinetic_energy": "O 57%, P 43%", "motion": "stretches P–O antisymmetrically"}, {"frequency_cm-1": 1060, "symmetry": "Bg", "relative_intensity": null, "raman_active": true, "kinetic_energy": "O 57%, P 42%", "motion": "stretches P–O antisymmetrically"}, {"frequency_cm-1": 1067, "symmetry": "Bg", "relative_intensity": null, "raman_active": true, "kinetic_energy": "O 57%, P 43%", "motion": "stretches P–O antisymmetrically"}, {"frequency_cm-1": 1070, "symmetry": "Bu (⊥ b)", "relative_intensity": 95, "raman_active": false, "kinetic_energy": "O 58%, P 42%", "motion": "stretches P–O antisymmetrically"}, {"frequency_cm-1": 1084, "symmetry": "Au (∥ b)", "relative_intensity": 5, "raman_active": false, "kinetic_energy": "O 58%, P 42%", "motion": "stretches P–O antisymmetrically"}]}, "structure": {"cell": {"a": 6.511, "b": 7.097, "c": 8.299, "beta": 126.42}, "sites": [["La", "4e", 0.1818, 0.16, 0.2826], ["P", "4e", 0.3078, 0.6638, 0.1953], ["O", "4e", 0.1173, 0.6693, 0.6195], ["O", "4e", 0.1958, 0.5078, 0.2506], ["O", "4e", 0.3293, 0.6075, 0.0264], ["O", "4e", 0.4186, 0.215, 0.1291]], "relaxed_in": "r²SCAN", "starting_structure": "a measured one from the Crystallography Open Database"}, "ground_state": {"method": "r²SCAN", "program": "dft", "energy_above_hull_meV_per_atom": 0, "magnetic_order": "none"}, "notes_on_the_results": {"notes": ["The second strongest line, at 1070 cm⁻¹, is 95% as strong as the strongest, so a small error could make them change places.", "The Born charges, as means over directions and each element's atoms, are 4.26 for La, 3.61 for P and −1.97 for O.", "The remaining notes are on the crystal's structure and ground state.", "Only estimates put some other structures of this formula higher, so one may still be lower. They rest partly on a stored DFT result in the DFT code's r²SCAN, and partly on structures that a learned potential relaxed, and DFT didn't."]}, "run_times": {"this_property": ["r²SCAN DFPT Γ-point phonons, permittivity and Born charges with their ground state (24 atoms, 36 k-points, 36-point k-mesh for the density and further k-points of its own for the field's response): 4.3 min on 4 vCPUs (Intel Xeon Platinum 8488C)."]}}